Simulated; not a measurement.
{"film": "amorphous Ga–Zn oxide (Ga:Zn = 1:2)", "defect": "one added H", "method": "Plane-wave PAW DFT in VASP 6.6.1, with the potentials In_d, Ga_d_GW, Zn, O and H, at 450 eV, in a periodic amorphous cell of about 72 metal atoms, made self-consistent at the one k-point (¼, ¼, ¼). Each run begins with a rough one in PBEsol, which in a charged cell gives a BRMIX warning, as it starts from neutral atoms. Every run is a single point at a structure that r²SCAN relaxed in our DFT code, in a cell that a learned potential had quenched. A defect's structure is a minimum from a search about one site. It needn't be the lowest there, nor its charge the stable one. The cell has one defect for about 100 O, and a uniform background cancels any charge. Its O are matched to the perfect film's by the least movement, which also names any vacant site, and a distance from the defect is from the nearest of that site and its H. r²SCAN and LAK are meta-GGAs, and HSE06 is a screened hybrid. A shift is a core electron's binding energy, as XPS sees it, less its element's mean in the perfect cell. An initial-state shift has no hole, and is that of the depth of r²SCAN's 1s level, for the metals too. A shift with the hole comes from the cost in total energy of taking an electron from one atom's O 1s, In 3d, Ga 2p or Zn 2p shell and out of the cell, while the valence electrons relax, without spin, and the atoms and the other core electrons are held. That cost less the 1s level's depth is set against its mean over eight O, or two atoms of that metal, drawn at random from the perfect cell, and the difference is added to the initial-state shift. A defect's cell is aligned with the perfect one on the levels of the half of the atoms that lie furthest from the defect. The atoms described are any hydroxyl's O, the nearest metal to any H on metal and, where electrons are trapped, the nearby metal or pair of metals whose spheres gain most s electrons in r²SCAN. Beside an H, those must also match the metals that hold the electrons in our DFT code. If that leaves no O or no metal, the most changed one is added, which is that within 4 Å whose 1s level the defect moves most, up or down. In, Ga and Zn count as bonded to O within 2.65, 2.35 and 2.5 Å, and to H within 2.45, 2.2 and 2.25, and H to O within 1.3.", "film's_making": "The film is modelled by 7 cubic, periodic and stoichiometric cells of 156 atoms, with no surface and no hydrogen of their own. A learned potential cooled each from a melt, at 30 K/ps from 1,900 to 700 K, at no pressure. Most compositions were cooled more slowly, but those like this one then tend to crystallise. 1 more of this film's cells was dropped for beginning to crystallise. r²SCAN relaxed the cells to zero pressure, though a cube keeps a shear stress of about 1 GPa, and aged them: it put a vacancy (neutral, and +2) or a proton at each O, or a hydride beside each metal atom, relaxed, undid that and relaxed again, and kept any form that was over 0.04 eV lower with no O–O or metal–metal bond. A wider search can still find lower ones. A sputtered or ALD film isn't made so, and its structure may differ.", "known_errors": "An initial-state shift can have the wrong sign beside a defect: in our first 450 or so defects, r²SCAN's hole added 0.4 to 1.0 eV at a hydroxyl, and took 0.3 to 1.0 eV from a metal with trapped electrons, 0.2 ± 0.1 from a hydride's metal and 0.1 ± 0.2 from an O beside a vacancy. Beside a charged defect that was alone, with no free carriers, the shifts would be roughly 0.2 eV higher for each positive charge and lower for each negative one, which can be 100% of them, and that isn't added. The few drawn atoms leave the zero of the shifts with a hole unsure by about 0.04 eV, or 8% of a shift of 0.5 eV. In five defects' cells, a cutoff of 600 eV or four k-points moved r²SCAN's shifts by at most 0.01 eV, or 2% of their mean size. Between gases, such shifts were within about 5% of those of PySCF with all electrons, though each metal had only two or three gases. No larger cell was tried, and no second code has repeated a film.", "lab_check": "Against hydroxyls' measured O 1s shifts in eight crystalline hydroxides and oxyhydroxides, r²SCAN's were 14% (0.16 eV) off on average, mostly too small, which passes our bar of 25%. LAK's and HSE06's were 12% off. In amorphous InGaZnO₄, ZnGa₂O₄ and ZnAl₂O₄, seven separations of O 1s from a metal's line, less the same in that metal's own oxide, were 92% (0.23 eV) off in r²SCAN, which misses that bar, though the sources themselves scatter by 0.1 to 0.3 eV. The shifts of metal–metal bonds in GaSe and InSe had the right sign and were 33% too small, but are too few for a test. No shift at a vacancy or a hydride was checked.", "series": "XPS shifts: added H atoms in amorphous Ga–Zn oxide (Ga:Zn = 1:2)", "cell": {"name": "cell 4, site 104", "atoms_with_no_defect": "Ga24 Zn48 O84", "side_Å": 12.56, "film's_density_g/cm³": 5.14}, "charge": "−1", "hydrogen_is": "H on metal", "atoms_within_4_Å_of_the_defect_or_described_below,_by_their_numbers_in_this_cell,_xyz_in_Å": "H 156: 0.00 0.00 0.00; Zn 40: 1.29 0.52 0.76; Zn 51: -1.18 -1.10 0.68; O 88: -1.25 -1.97 -1.05; O 143: -1.90 0.07 1.99; O 75: -2.49 1.43 -0.68; O 93: 1.35 2.54 0.70; O 125: 1.74 -0.73 2.30; O 146: 1.64 -2.46 -0.56; Ga 6: -2.45 1.60 1.21; O 104: 3.25 0.59 0.40; Ga 20: 0.17 -3.08 -1.49; Zn 34: 1.90 -2.55 1.55; O 118: -1.93 -2.77 1.62; Ga 3: -1.97 2.81 -1.78; Zn 56: -0.14 3.78 0.87; Zn 45: -2.80 -1.94 -2.09; O 140: -1.65 3.10 1.91", "about_this_form": ["This form came from a search for H on metal, which usually isn't the lowest at this charge: in r²SCAN a hydroxyl beside a metal–metal bond is often lower.", "The film doesn't go back once this defect is undone, so its changes include a lasting rearrangement."], "atoms": [{"line": "O 1s of atom 125", "is": "the most changed O within 4 Å", "neighbours_(and_how_many_O_each_metal_has)": "Zn at 1.89 Å (4 O), Zn at 1.98 Å (4 O), Zn at 2.04 Å (3 O), Zn at 2.14 Å (4 O)", "from_the_defect_Å": 2.98, "in_the_perfect_film": "Zn at 1.87 Å (3 O), Zn at 1.89 Å (4 O), Zn at 2.03 Å (4 O), Zn at 2.16 Å (4 O)", "moved_from_there_Å": 1.12, "initial-state_shift_in_r²SCAN_eV": -0.12, "of_which_the_change_from_the_perfect_film_eV": -0.93, "shift_with_the_hole_eV": {"r²SCAN": -0.33, "LAK": -0.34, "HSE06": -0.35}}, {"line": "Zn 2p of atom 40", "is": "the nearest metal to an H on metal", "neighbours": "O at 1.99, 2.02 and 2.04 Å; H at 1.58 Å; nearest metal Zn at 2.80 Å", "from_the_defect_Å": 1.58, "in_the_perfect_film": "O at 1.87, 1.89 and 1.95 Å; nearest metal Zn at 2.85 Å", "moved_from_there_Å": 0.41, "initial-state_shift_in_r²SCAN_eV": 0.2, "of_which_the_change_from_the_perfect_film_eV": -0.72, "shift_with_the_hole_eV": {"r²SCAN": -0.06, "LAK": -0.1, "HSE06": -0.09}}], "other_atoms_within_4_Å": {"columns": "the atom (and its neighbours), its distance from the defect in Å, its initial-state shift in r²SCAN, and the change in that from the perfect film, in eV", "rows": ["Zn 51 (3 O and 1 H, was 4 O) 1.75 0.38 0.13", "O 88 (GaZn2) 2.56 -0.08 -0.18", "O 143 (GaZn2, was GaZn3) 2.75 -0.49 -0.50", "O 75 (Ga3) 2.95 0.27 -0.14", "O 93 (Zn4) 2.96 -0.22 -0.47", "O 146 (Ga2Zn) 3.01 0.02 -0.01", "Ga 6 (4 O) 3.17 0.10 -0.21", "O 104 (Zn4) 3.32 -0.40 -0.46", "Ga 20 (4 O) 3.42 0.04 0.02", "Zn 34 (4 O) 3.54 -0.17 -0.17", "O 118 (GaZn3) 3.74 0.09 -0.07", "Ga 3 (4 O) 3.87 0.21 -0.01", "Zn 56 (4 O) 3.88 -0.10 -0.11", "Zn 45 (4 O) 3.99 0.03 -0.06", "O 140 (Ga2Zn) 3.99 0.41 -0.11"]}, "initial-state_shifts_in_r²SCAN_of_the_cell's_84_O": {"mean_change_from_the_perfect_film_of_the_9_within_4_Å_eV": -0.32, "greatest_eV": {"here": 0.61, "at_the_same_sites_in_the_perfect_film": 0.81}, "number_over_+0.8_eV": {"here": 0, "at_the_same_sites_in_the_perfect_film": 1}}, "rough_addition_to_the_shifts_beside_the_defect_if_it_were_alone,_with_no_background_or_free_carriers,_as_a_point_charge_in_the_film's_calculated_static_permittivity_eV": -0.25, "mean_seconds_for_one_hole_on_16_vCPUs,_with_the_last_two_starting_from_r²SCAN's_orbitals": {"the start in PBEsol": 226, "r²SCAN": 254, "LAK": 262, "HSE06": 2170}, "run_times": ["r²SCAN ground state, with core levels and field gradients, in VASP, 2 runs (156 to 157 atoms): 521 to 585 s each on 16 vCPUs (AMD EPYC, Intel Xeon).", "single points with a core hole in r²SCAN, then LAK, then HSE06, in VASP, 2 runs (157 atoms): 2,660 to 3,168 s each on 16 vCPUs (AMD EPYC, Intel Xeon).", "LAK ground state, with core levels and field gradients, in VASP (157 atoms): 577 s on 16 vCPUs (AMD EPYC).", "HSE06 ground state, with core levels and field gradients, in VASP (157 atoms): 3,220 s on 16 vCPUs (Intel Xeon)."]}